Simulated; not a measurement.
{"property": "hyperfine couplings of a paramagnetic defect, as ESR and ENDOR would see them", "host": "zinc-blende GaP", "formula": "GaP", "defect": "Si on a site of Ga next to an interstitial H", "symbol": "Si_Ga–H_i", "charge": 1, "spin_S": "1/2", "method": "Every coupling is calculated by DFT, and not measured, in the plane-wave PAW program VASP 6.6.1 (a patched build), with the tensors as in Szász, Hornos, Marsman and Gali (Phys. Rev. B 88, 075202). Each is under its method's name: the screened hybrid HSE06; DD-PBE0, an unscreened hybrid with a share of 1/ε∞ = 0.107 of exact exchange (with ε∞ from r²SCAN in our DFT code); the meta-GGA r²SCAN; or the GGA PBEsol. With less exact exchange a trapped carrier tends to spread further. The cell has 216 sites, on r²SCAN's lattice from our DFT code, with one mean-value k-point, a cutoff of 400 eV and the PAW files Ga_GW, H, P_GW and Si_GW. The starting structure and the spin came from an earlier search over sites, shapes and spins, in r²SCAN and HSE06 in our DFT code. HSE06 relaxed it at that spin, aiming at forces under 0.05 eV/Å. Each method was then made self-consistent at that one structure and spin, from HSE06's orbitals. To show the one k-point's error, which is probably smaller in the hybrids, PBEsol was also run on a 2×2×2 Monkhorst–Pack mesh. It leaves out the frozen core's polarisation at Ga, P and Si. No quadrupole coupling is given for Ga, as the field gradient there depends too much on the PAW file or on spin–orbit coupling. The calculation is scalar-relativistic, with no spin–orbit coupling, and so has no g shift and no orbital term. It has no vibrations either. Nuclear spins, moments and abundances are from EasySpin's table, after Stone (IAEA INDC(NDS)-0658 and 0650).", "lab_check": "For nuclei other than transition-metal guests' own, the method passed its check against 73 measured couplings of 45 centres: HSE06's median error in a coupling's size was 7%, with 65 within 30%. DD-PBE0's was 7%, r²SCAN's 10% and PBEsol's 19%. HSE06's median error in 16 measured quadrupole couplings' sizes was 8%, and 58 of 71 centres had the point group of their source's model. Signs weren't checked, and many of the measured values were read from abstracts or from others' tables. Another 8 measured centres have no finished calculation.", "known_error": "In tests in HSE06 on a few centres, the largest coupling of the atom with the most spin changed by up to 7% in a cell twice as large (5 centres, in SiC, AlN, Si₃N₄ and HfO₂), by up to 3% with a higher cutoff and finer grids (9 centres), and by under 1% when relaxed further (10). In the first two of those tests, weaker couplings changed by up to 11% and 6%. All of those were at the Γ point. For five more centres in smaller cells of InGaZnO₄, In₂O₃ and ZnO, three of them at a mean-value point, the higher cutoff and finer grids changed none by over 4%. In narrower gaps the spin reaches further, and the errors are larger: for Se⁺ in Si, in PBEsol, 512 sites on a mesh changed the nearest Si's coupling by about 20%, and a weaker one by over a factor of two. Each PAW file was tested on a few small radicals or free ions, against all-electron X2C in PySCF in the same functional, with the coupling's operator by our own code. Each isotope below has VASP's error in a for the worst test with s-like spin, and for the worst with pure p or d spin, whose a comes from polarisation alone, where there was such a test. Those errors are percentages of the all-electron HSE06 value, and a positive one lies on the side away from zero. With p or d spin, much of r²SCAN's and PBEsol's difference from HSE06 in a is this error in the core's treatment, so b and the atoms' spins compare the functionals more fairly. The field gradients weren't tested in that way. Quadrupole couplings of B, Zn, Ga, Ge and In may be somewhat off. Searching 61 defects again, with three times the random moves, found a lower state at 7 of their 183 stable charges (4%).", "definitions": "Couplings are for H = S·A·I, with the state's whole spin S, and include the sign of the isotope's magnetic moment. The isotropic part a is the contact term. The axial part b is half of the dipolar principal value of largest size, so an axial tensor has a + 2b along its axis and a − b across it. At g = 2, 28.0 MHz splits a line by 1 mT. Vzz is the electric field gradient's principal value of largest size, and η is |Vxx − Vyy|/|Vzz|. In the methods other than HSE06, b and Vzz are from the principal values whose axes lie nearest to HSE06's. An atom's spin is the net spin, in electrons, of all the space that is nearer to it than to any other atom, so a vacancy's is shared among its neighbours. The parts by angular momentum are those within its PAW sphere, which misses much of a diffuse orbital and can take in some of a neighbour's. Places are in Å from the defect's middle. They and the axes are in the Cartesian frame of the primitive cell below. A small v is a vacancy.", "notes": ["In the search this charge was never the lowest, at any Fermi level in the gap, so it would be seen only out of equilibrium, as after light or irradiation."], "structure_in_HSE06": {"in_words": "One Si lies 0.41 Å from a 4-fold site of Ga, with 1 H at 1.63 Å and 3 P at 2.24 Å. One H lies between the sites, with 1 P at 1.62 Å and 1 Si at 1.63 Å. Those two atoms are 1.63 Å apart.", "atoms_as_element_x_y_z_spin": ["Si 0.47 0.47 -0.47 0.22", "H -0.47 -0.47 0.47 0.15", "P -1.41 -1.40 1.40 0.37", "P 1.63 1.64 1.05 0.02", "P 1.63 -1.05 -1.64 0.02", "P -1.05 1.64 -1.64 0.02", "Ga 0.23 -2.58 2.58 0.00", "Ga -2.59 -2.58 -0.24 0.00", "Ga -2.59 0.24 2.58 0.00"]}, "spin_on_all_atoms_by_element": {"HSE06": {"Ga": 0.1, "H": 0.15, "P": 0.54, "Si": 0.22}, "DD-PBE0": {"Ga": 0.11, "H": 0.15, "P": 0.54, "Si": 0.21}, "r²SCAN": {"Ga": 0.1, "H": 0.14, "P": 0.54, "Si": 0.22}, "PBEsol": {"Ga": 0.13, "H": 0.14, "P": 0.53, "Si": 0.2}, "PBEsol on the mesh": {"Ga": 0.13, "H": 0.14, "P": 0.53, "Si": 0.2}}, "isotopes": {"²⁹Si": {"I": "1/2", "γ/2π_MHz/T": -8.465, "natural_abundance_percent": 4.6832, "tests_on_radicals": {"with s-like spin": {"all_electron_a_in_HSE06_MHz": -416, "VASP's_error_percent": {"HSE06": 1, "r²SCAN": -5, "PBEsol": 2}}, "with pure p spin": {"all_electron_a_in_HSE06_MHz": -145, "VASP's_error_percent": {"HSE06": 3, "r²SCAN": -15, "PBEsol": 8}}, "VASP's_error_in_b_in_HSE06_percent": -1}}, "¹H": {"I": "1/2", "γ/2π_MHz/T": 42.577, "natural_abundance_percent": 99.9885, "tests_on_radicals": {"with s-like spin": {"all_electron_a_in_HSE06_MHz": 1440, "VASP's_error_percent": {"HSE06": 0, "r²SCAN": 1, "PBEsol": 0}}}}, "³¹P": {"I": "1/2", "γ/2π_MHz/T": 17.251, "natural_abundance_percent": 100.0, "tests_on_radicals": {"with s-like spin": {"all_electron_a_in_HSE06_MHz": 1159, "VASP's_error_percent": {"HSE06": 2, "r²SCAN": -4, "PBEsol": 3}}, "with pure p spin": {"all_electron_a_in_HSE06_MHz": 131, "VASP's_error_percent": {"HSE06": 14, "r²SCAN": -21, "PBEsol": 31}}, "VASP's_error_in_b_in_HSE06_percent": -1}}, "⁶⁹Ga": {"I": "3/2", "γ/2π_MHz/T": 10.248, "Q_barn": 0.171, "natural_abundance_percent": 60.108, "tests_on_radicals": {"with s-like spin": {"all_electron_a_in_HSE06_MHz": 1783, "VASP's_error_percent": {"HSE06": 1, "r²SCAN": -4, "PBEsol": 1}}, "with pure p spin": {"all_electron_a_in_HSE06_MHz": -310, "VASP's_error_percent": {"HSE06": 6, "r²SCAN": 39, "PBEsol": 2}}, "VASP's_error_in_b_in_HSE06_percent": 3}}}, "about_the_shells": "No symmetry was imposed on the runs. The approximate point group has those of the crystal's operations that keep the nearby atoms within 0.07 Å (0.2 Å in a flexible network, if its bonds match), and the main spins and their couplings within 15%, in HSE06 or on a mesh if one was run. Spins and tensors are averaged over it, since the supercell and its k-point often have less symmetry than the defect. Where they split like nuclei by more than that, the group found is too low. A shell is the nuclei of one element that lie about as far from the defect's middle and whose principal values match within about 5% of the largest, by symmetry or by chance. Its values are their mean, and its place, neighbours and axis are those of one of them. Only the defect's own atoms, those with the most spin and the most strongly coupled are given, and none that lies nearly as close to the defect's image in the next cell. The values are for one frozen structure, whose spin can be gathered on fewer atoms than ESR finds. A real centre that hops or tunnels between like distortions shows their average, and one on another of the host's sites may differ.", "approximate_point_group": "C3v", "shells": [{"nucleus": "²⁹Si", "count": 1, "role": "the defect's own", "place_Å": "0.47 0.47 -0.47", "from_the_nearest_atom_with_the_most_spin_Å": 3.25, "neighbours": "1 H at 1.63 Å and 3 P at 2.24 Å", "spin_on_each_atom": {"HSE06": 0.216, "DD-PBE0": 0.209, "r²SCAN": 0.22, "PBEsol": 0.197, "PBEsol on the mesh": 0.198}, "spin_in_its_sphere_in_HSE06": {"s": 0.034, "p": 0.128, "d": 0.001}, "isotropic_a_MHz": {"HSE06": -300, "DD-PBE0": -278, "r²SCAN": -313, "PBEsol": -256, "PBEsol on the mesh": -254}, "axial_b_MHz": {"HSE06": -42.1, "DD-PBE0": -40.5, "r²SCAN": -41.8, "PBEsol": -37.3, "PBEsol on the mesh": -37.6}, "principal_values_in_HSE06_MHz": [-384, -258, -258], "axis_of_b_in_HSE06": "-0.58 -0.58 0.58"}, {"nucleus": "¹H", "count": 1, "role": "the defect's own", "place_Å": "-0.47 -0.47 0.47", "from_the_nearest_atom_with_the_most_spin_Å": 1.62, "neighbours": "1 P at 1.62 Å and 1 Si at 1.63 Å", "spin_on_each_atom": {"HSE06": 0.148, "DD-PBE0": 0.146, "r²SCAN": 0.145, "PBEsol": 0.14, "PBEsol on the mesh": 0.14}, "spin_in_its_sphere_in_HSE06": {"s": -0.017, "p": 0.016}, "isotropic_a_MHz": {"HSE06": -73.0, "DD-PBE0": -53.8, "r²SCAN": -67.6, "PBEsol": -23.4, "PBEsol on the mesh": -23.5}, "axial_b_MHz": {"HSE06": 27.5, "DD-PBE0": 25.5, "r²SCAN": 26.9, "PBEsol": 22.6, "PBEsol on the mesh": 22.6}, "principal_values_in_HSE06_MHz": [-100, -100, -18.0], "axis_of_b_in_HSE06": "-0.58 -0.58 0.58"}, {"nucleus": "³¹P", "count": 1, "role": "the one with the most spin in HSE06", "place_Å": "-1.41 -1.40 1.40", "neighbours": "1 H at 1.62 Å and 3 Ga at 2.34 Å", "spin_on_each_atom": {"HSE06": 0.367, "DD-PBE0": 0.347, "r²SCAN": 0.362, "PBEsol": 0.314, "PBEsol on the mesh": 0.315}, "spin_in_its_sphere_in_HSE06": {"s": 0.019, "p": 0.247, "d": -0.002}, "isotropic_a_MHz": {"HSE06": 317, "DD-PBE0": 271, "r²SCAN": 355, "PBEsol": 260, "PBEsol on the mesh": 254}, "axial_b_MHz": {"HSE06": 160, "DD-PBE0": 153, "r²SCAN": 155, "PBEsol": 137, "PBEsol on the mesh": 138}, "principal_values_in_HSE06_MHz": [637, 156, 156], "axis_of_b_in_HSE06": "-0.58 -0.58 0.58"}, {"nucleus": "⁶⁹Ga", "count": 3, "place_Å": "3.02 3.03 -0.29", "from_the_nearest_atom_with_the_most_spin_Å": 6.49, "neighbours": "4 P at 2.34 to 2.37 Å", "spin_on_each_atom": {"HSE06": 0.013, "DD-PBE0": 0.014, "r²SCAN": 0.013, "PBEsol": 0.015, "PBEsol on the mesh": 0.015}, "spin_in_its_sphere_in_HSE06": {"s": 0.003, "p": 0.006, "d": 0.003}, "isotropic_a_MHz": {"HSE06": 48.7, "DD-PBE0": 50.2, "r²SCAN": 52.2, "PBEsol": 51.8, "PBEsol on the mesh": 49.3}, "axial_b_MHz": {"HSE06": 3.11, "DD-PBE0": 3.07, "r²SCAN": 3.28, "PBEsol": 2.95, "PBEsol on the mesh": 2.92}, "principal_values_in_HSE06_MHz": [54.9, 46.0, 45.1], "axis_of_b_in_HSE06": "-0.47 -0.47 0.75"}, {"nucleus": "³¹P", "count": 3, "place_Å": "-1.15 -3.91 3.91", "from_the_nearest_atom_with_the_most_spin_Å": 3.56, "neighbours": "4 Ga at 2.34 to 2.36 Å", "spin_on_each_atom": {"HSE06": 0.015, "DD-PBE0": 0.015, "r²SCAN": 0.014, "PBEsol": 0.016, "PBEsol on the mesh": 0.016}, "spin_in_its_sphere_in_HSE06": {"s": 0.002, "p": 0.005, "d": 0.001}, "isotropic_a_MHz": {"HSE06": 32.0, "DD-PBE0": 30.4, "r²SCAN": 34.0, "PBEsol": 29.0, "PBEsol on the mesh": 27.3}, "axial_b_MHz": {"HSE06": 3.93, "DD-PBE0": 3.97, "r²SCAN": 3.8, "PBEsol": 3.89, "PBEsol on the mesh": 4.09}, "principal_values_in_HSE06_MHz": [39.9, 28.6, 27.6], "axis_of_b_in_HSE06": "-0.33 -0.67 0.67"}, {"nucleus": "⁶⁹Ga", "count": 3, "place_Å": "-5.26 -5.25 -0.24", "from_the_nearest_atom_with_the_most_spin_Å": 5.68, "neighbours": "4 P at 2.35 to 2.36 Å", "spin_on_each_atom": {"HSE06": 0.007, "DD-PBE0": 0.008, "r²SCAN": 0.008, "PBEsol": 0.008, "PBEsol on the mesh": 0.008}, "spin_in_its_sphere_in_HSE06": {"s": 0.002, "p": 0.005}, "isotropic_a_MHz": {"HSE06": 30.9, "DD-PBE0": 33.0, "r²SCAN": 33.0, "PBEsol": 38.1, "PBEsol on the mesh": 35.1}, "axial_b_MHz": {"HSE06": 2.21, "DD-PBE0": 2.24, "r²SCAN": 2.39, "PBEsol": 2.26, "PBEsol on the mesh": 2.27}, "principal_values_in_HSE06_MHz": [35.3, 28.7, 28.6], "axis_of_b_in_HSE06": "0.52 0.52 0.68"}, {"nucleus": "⁶⁹Ga", "count": 3, "place_Å": "-2.59 -2.58 -0.24", "from_the_nearest_atom_with_the_most_spin_Å": 2.34, "neighbours": "4 P at 2.34 to 2.35 Å", "spin_on_each_atom": {"HSE06": 0.002, "DD-PBE0": 0.004, "r²SCAN": 0.0, "PBEsol": 0.006, "PBEsol on the mesh": 0.005}, "spin_in_its_sphere_in_HSE06": {"s": -0.002, "p": -0.008, "d": 0.007}, "isotropic_a_MHz": {"HSE06": -31.4, "DD-PBE0": -26.3, "r²SCAN": -28.3, "PBEsol": -20.4, "PBEsol on the mesh": -19.4}, "axial_b_MHz": {"HSE06": -1.59, "DD-PBE0": -1.23, "r²SCAN": -2.13, "PBEsol": -0.72, "PBEsol on the mesh": -0.75}, "principal_values_in_HSE06_MHz": [-34.6, -30.1, -29.6], "axis_of_b_in_HSE06": "0.52 0.52 0.68"}, {"nucleus": "³¹P", "count": 3, "place_Å": "-1.05 1.64 -1.64", "from_the_nearest_atom_with_the_most_spin_Å": 4.31, "neighbours": "1 Si at 2.24 Å and 3 Ga at 2.38 to 2.41 Å", "spin_on_each_atom": {"HSE06": 0.024, "DD-PBE0": 0.025, "r²SCAN": 0.021, "PBEsol": 0.027, "PBEsol on the mesh": 0.027}, "spin_in_its_sphere_in_HSE06": {"p": 0.005, "d": 0.004}, "isotropic_a_MHz": {"HSE06": 7.9, "DD-PBE0": 6.68, "r²SCAN": 11.6, "PBEsol": 5.55, "PBEsol on the mesh": 4.97}, "axial_b_MHz": {"HSE06": 7.27, "DD-PBE0": 7.52, "r²SCAN": 6.92, "PBEsol": 7.61, "PBEsol on the mesh": 7.62}, "principal_values_in_HSE06_MHz": [22.5, 2.6, -1.34], "axis_of_b_in_HSE06": "0.09 -0.70 0.70"}], "agreement_between_methods": {"about": "Each is against HSE06. The overlap is 1 − Σ|s − s′|/Σ(|s| + |s′|) over all atoms, and is 1 where their spins are the same. The counts and the mean are over the shells above that have a principal value of 5 MHz or more in HSE06, and the mean is of the changes' sizes, in the principal value whose axis lies nearest to that of HSE06's largest.", "DD-PBE0": {"overlap_of_the_atoms'_spins": 0.97, "shells_with_the_same_sign_of_a": "8 of 8", "same_strongest_shell": true, "mean_change_in_the_largest_principal_value_percent": 9}, "r²SCAN": {"overlap_of_the_atoms'_spins": 0.98, "shells_with_the_same_sign_of_a": "8 of 8", "same_strongest_shell": true, "mean_change_in_the_largest_principal_value_percent": 6}, "PBEsol": {"overlap_of_the_atoms'_spins": 0.92, "shells_with_the_same_sign_of_a": "8 of 8", "same_strongest_shell": true, "mean_change_in_the_largest_principal_value_percent": 20}}, "host_crystal": {"space_group": "F-43m", "primitive_cell_Å": ["2.7260 -2.7260 0.0000", "-2.7260 0.0000 -2.7260", "2.7260 2.7260 0.0000"], "supercell_matrix": [[-3, -6, -3], [-3, 0, 3], [-3, 0, -3]], "nearest_image_Å": 16.4}, "run_times": ["a rough start in PBEsol or PBEsol+U, an HSE06 relaxation, and the couplings in HSE06 and then in the three other methods, and in PBEsol on a mesh, in VASP (217 atoms): 6,770 s on 32 vCPUs (Intel Xeon)."]}